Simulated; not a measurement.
{"formula": "Rb2Th(BO3)2", "space_group": "R-3m", "property": "orbital make-up of the electronic states", "method": {"name": "r²SCAN, with Löwdin's projections of the states", "program": "our DFT code", "known_error": "In our tests on 61 crystals, our DFT code and VASP agreed within 0.05 eV on a centre and 1 point on a share nine times in ten, but another choice of orbitals often changes a share by 10 to 60% of itself, and typically moves a centre by 0.1 eV, or by 0.3 for an early metal's d and 0.7 for a metal's p."}, "notes": ["Our DFT code projects the states on free atoms' orbitals, made orthogonal by Löwdin's method, and our own script averages over energy, so counts and shares are approximate.", "A shell's centre is the mean energy of the middle 80% of its filled states, over all its element's atoms, and its marks are the means around their 10% and 90% points. Its count includes its share of the bonds, so a formally empty shell has one too.", "What a shell has below the lowest energy that is counted, as in the 2s bands of N, O and F, is left out, so its count can be short.", "Energies are from the valence-band top, and states are counted down to −12 eV, or −17 for Rb 4p. A shell may have gaps between its marks, so its centre is a mean and needn't be a level. Weight in a distant band can pull a mark far out, and the centre too.", "The shares of the highest filled and the lowest empty state are means over any states that are degenerate with them. Those within 0.3 eV can differ, since a flatter band nearby can outweigh that state.", "In reality the 5f states of Th are much changed by spin–orbit coupling and by correlation, which are left out, so their figures are only a rough guide.", "The d shell of Th is wide enough to take in part of the neighbours' states, so its weight in the filled states can be too high.", "The f shell of Th is empty in the free atom, so its count is mixed in from other states, and its weight in the filled states depends much on the projection.", "r²SCAN puts the empty f levels of Th too low, so their share of the lowest empty states can be too high.", "These states are calculated without spin–orbit coupling, which would split Rb 4p, Th 5f and Th 6d.", "The remaining notes are on the crystal's structure and ground state.", "The gap in r²SCAN is typically 20 to 30% too narrow, by our tests."], "caution": "Some of these results are doubtful; see the notes after them.", "structure": {"cell": {"a": 5.586, "c": 19.109}, "sites": [["Rb", "6c", 0, 0, 0.2077], ["Th", "3a", 0, 0, 0], ["B", "6c", 0, 0, 0.4064], ["O", "18h", 0.1427, 0.8573, 0.5938]], "relaxed_in": "r²SCAN", "starting_structure": "a calculated one from the Alexandria database"}, "values": {"filled_shells": {"Rb 4p": {"electrons_per_atom": 6.0, "centre_eV": -9.44, "lower_mark_eV": -9.7, "upper_mark_eV": -9.1}, "Th 6d": {"electrons_per_atom": 1.5, "centre_eV": -3.47, "lower_mark_eV": -6.3, "upper_mark_eV": -1.4}, "Th 5f": {"electrons_per_atom": 0.7, "centre_eV": -2.26, "lower_mark_eV": -4.7, "upper_mark_eV": -0.9}, "B 2p": {"electrons_per_atom": 1.0, "centre_eV": -4.09, "lower_mark_eV": -5.2, "upper_mark_eV": -3.3}, "O 2p": {"electrons_per_atom": 4.9, "centre_eV": -2.49, "lower_mark_eV": -5.3, "upper_mark_eV": -0.7}}, "shares_within_0.3_eV_of_the_valence_band_top_percent": {"O 2p": 98, "the rest": 2}, "shares_within_0.3_eV_of_the_conduction_band_bottom_percent": {"Th 6d": 9, "Th 5f": 4, "O 2p": 2, "the rest": 85}, "shares_of_the_highest_filled_state_percent": {"O 2p": 99, "the rest": 1}, "shares_of_the_lowest_empty_state_percent": {"Th 6d": 7, "O 2p": 1, "the rest": 92}}, "ground_state": {"method": "r²SCAN", "program": "our DFT code", "energy_above_hull_meV_per_atom": 22, "magnetic_order": "none"}, "notes_on_the_results": {"notes": ["The highest energy at which Rb 4p holds most of the states is −9.04 eV, and the next band begins 2.60 eV above that.", "The rest of the states lies in shells that aren't named, such as most elements' outer s, or in no orbital, as between the atoms. At the conduction-band bottom it is so large that the named shells are a poor description. Most metals' empty p shells aren't projected on, so their neighbours' counts and shares take in part of that weight."]}, "run_times": {"this_property": ["Our DFT code, r²SCAN single point with density of states (11 atoms, 6×6×6 k-mesh, 12×12×12 k-mesh for the density of states): 18 s on 16 vCPUs (Intel Xeon)."]}}